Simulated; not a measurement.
{"formula": "La2AuAs2O", "space_group": "C2/m", "property": "effective masses", "method": {"name": "r²SCAN without spin–orbit coupling or phonons, as the bare bands' conductivity masses, averaged over each edge's carriers at 300 K", "program": "The DFT code and BoltzTraP2 26.3.1", "known_error": "Our tests don't cover masses that fail their checks, or that are from a gap under 0.1 eV."}, "notes": ["Carrier masses, by BoltzTraP2 on the DFT code's bands in r²SCAN without spin–orbit coupling, whose gap is 0.09 eV. They are averaged over the carriers in all of a band edge's valleys at 300 K, with one relaxation time. Below, k is in the reciprocal axes of the conventional cell. The figures in these notes are only a guide, and aren't given as values."], "caution": "Some of these results are doubtful; see the notes after them.", "structure": {"cell": {"a": 15.634, "b": 4.393, "c": 10.361, "beta": 130.79}, "sites": [["La", "4i", 0.1356, 0, 0.318], ["La", "4i", 0.1772, 0, 0.7362], ["Au", "4i", 0.4135, 0, 0.1278], ["As", "4i", 0.1463, 0, 0.0279], ["As", "4i", 0.4456, 0, 0.5459], ["O", "4i", 0.2769, 0, 0.628]], "relaxed_in": "r²SCAN", "starting_structure": "a calculated one, made by putting other elements into a structure from the Materials Project or the Crystallography Open Database and relaxing it with the learned potential PET-OMat"}, "values": {"electron_mass_mₑ": null, "hole_mass_mₑ": null}, "ground_state": {"method": "r²SCAN", "program": "dft", "energy_above_hull_meV_per_atom": 0, "magnetic_order": "none"}, "notes_on_the_results": {"notes": ["Electrons, whose edge lies at a point near k = (0.58, 0.02, −0.38): 0.13 mₑ at 14° from the normal to the ab plane, 0.71 along b and 1.20 at 14° from a, with a harmonic mean of 0.30. Their density-of-states mass, with all bands and valleys, is 0.74 mₑ. At the edge's own wavevector, the next band lies 0.77 eV higher. Among the states within 0.1 eV of the edge, that vertical distance falls to about 0.54 eV.", "Holes, whose edge lies at Γ: 0.22 mₑ along b, 0.38 at 6° from the normal to the ab plane and 2.66 at 6° from a, with a harmonic mean of 0.39. Their density-of-states mass, with all bands and valleys, is 0.60 mₑ. At the edge's own wavevector, the next band lies 0.68 eV lower. Among the states within 0.1 eV of the edge, that vertical distance falls to about 0.52 eV.", "With a gap under 0.1 eV the masses are unsure, since a slight error in the levels could close it, or change a light mass greatly.", "The remaining notes are on the crystal's structure and ground state.", "In r²SCAN, a gap as narrow as this crystal's is often half the real one, or less."]}, "run_times": {"this_property": ["r²SCAN single point with band energies, 6 runs (12 atoms, 81 k-points): from 12 s (bands at 60 k-points) to 24 s (bands at 320 k-points) on 16 vCPUs (AMD EPYC), summing to 1.9 min.", "r²SCAN single point with band energies (12 atoms, 81 k-points, bands at 1 k-point): 16 s on 4 vCPUs (AMD EPYC).", "BoltzTraP2, band interpolation and Boltzmann transport (12 atoms, 2 bands, 709 irreducible k-points): 28 s on 4 vCPUs (AMD EPYC).", "Together these used 34 vCPU-minutes."]}}